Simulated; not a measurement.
{"formula": "TiCoAl2", "space_group": "P4/mmm", "property": "magnetic ground state among collinear orders", "method": {"name": "r²SCAN", "program": "dft", "known_error": "On metals of V to Ni other than oxides and halides in our tests, it told rightly whether a magnet has a net moment or is an antiferromagnet in 82 of 96, made strong magnets' net moments 14% too large on average, and gave moments to 13 of 22 that have no magnetic order. Its competing phases and elements may have used any of our builds. Put on one zero, their energies agreed within 0.13 meV per atom in nine of ten, but about one magnetic run in fifty ended in another state."}, "notes": ["The moments are spins alone, and a site's is that within a sphere whose radius is about 0.4 of its atom's shortest bond.", "r²SCAN puts the magnetic metals Cr, Fe and Co too low in energy beside many of their compounds, so one that has been made can seem unstable, most of all where that element is among its competing phases.", "Plain r²SCAN's moments in the antiferromagnetic metals that we tested were about right where the measured ones are large, but 1 to 2 μB too high where those are about 2 μB or less. Plain r²SCAN also gives moments, small or large, to many metals that have no magnetic order."], "caution": "Some of these results are doubtful; see the notes after them.", "structure": {"cell": {"a": 2.837, "c": 6.85}, "sites": [["Ti", "1a", 0, 0, 0], ["Co", "1b", 0, 0, 0.5], ["Al", "2h", 0.5, 0.5, 0.2938]], "relaxed_in": "r²SCAN", "starting_structure": "a calculated one from the Alexandria database"}, "values": {"magnetic_order": "antiferromagnetic", "kind_of_order_is_decided_in_this_method": false, "net_moment_μB_per_formula_unit": 0.0, "site_moments_μB": {"Ti": [0.49, -0.49], "Co": [0.8, -0.8]}, "list_of_orders": [{"order": "spins opposed in none of the Co–Co pairs at 2.85 Å and half at 6.75 Å (no moment on Ti)", "energy_meV_per_magnetic_atom": -2.6}, {"order": "spins opposed in none of the Co–Co pairs at 2.85 Å and all at 6.75 Å (no moment on Ti)", "energy_meV_per_magnetic_atom": -1.6}, {"order": "parallel spins (0.1 μB on Ti)", "energy_meV_per_magnetic_atom": 0}, {"order": "the ground state's order (spins opposed in half of the Ti–Ti pairs at 2.85 Å, half of the Co–Co pairs at 2.85 Å and none at 6.75 Å)", "energy_meV_per_magnetic_atom": 3.4}, {"order": "spins opposed in all of the Ti–Ti pairs at 2.85 Å, all of the Co–Co pairs at 2.85 Å and none at 6.75 Å (0.4 μB on Co)", "energy_meV_per_magnetic_atom": 30}]}, "ground_state": {"method": "r²SCAN", "program": "dft", "energy_above_hull_meV_per_atom": 51}, "notes_on_the_results": {"notes": ["By their coarse meshes of k-points, the list's energies can be several meV off.", "The magnetic order is undecided, since the lowest states are too close to rank with confidence. One of them has a net moment of 0.7 μB per formula unit, and the values are for another. Spins are opposed in half of the Co–Co pairs at 2.84 Å and in half of the Ti–Ti pairs at 2.84 Å. The spins form alternating (102) layers, 2.2 Å apart.", "This is the lowest state found from ten collinear starts. The list's distances and energies, per Ti or Co atom, are from rougher runs with fewer k-points, on the structure relaxed from parallel spins. With the two compared states relaxed and with the full k-points, this state lies 2.2 meV per Ti or Co atom below parallel spins. The order that is lowest in the list ends 1.0 meV per Ti or Co atom above this one. The list leaves out further states, from +6.5 up.", "In its magnetic order, a distortion strains the crystal by up to 0.9%, which is averaged out in the structure that is given."]}}